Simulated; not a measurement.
{"formula": "Ca3Rh2Ga9", "space_group": "Immm", "property": "plasma frequency and Fermi velocity", "method": {"name": "r²SCAN", "program": "The DFT code and BoltzTraP2 26.3.1", "known_error": "In our tests on 28 metals, its plasma frequencies missed the measured ones by 13% in the median and were mostly too high, most of all in the magnets Fe and FeSn, at 1.7 and 2.6 times the measured."}, "notes": ["BoltzTraP2 interpolated the bands from 356 irreducible k-points. The sums over the Fermi surface are at 300 K, without spin–orbit coupling. The plasma frequency is Drude's, unscreened. All electrons are taken to have one mean free path λ, which isn't calculated. Correlations that make electrons heavier are left out."], "values": {"plasma_frequency_eV": 3.45, "rms_fermi_velocity_1e5_m_per_s": 4.3, "resistivity_times_mean_free_path_1e-16_ohm_m2": 19.5, "lowest_plasma_frequency_eV": 2.7, "highest_plasma_frequency_eV": 3.9, "resistivity_times_mean_free_path_along_best_axis_1e-16_ohm_m2": 15.8, "resistivity_times_mean_free_path_along_worst_axis_1e-16_ohm_m2": 30.2}, "structure": {"cell": {"a": 4.217, "b": 9.612, "c": 12.519}, "sites": [["Ca", "2a", 0, 0, 0], ["Ca", "4i", 0, 0, 0.3036], ["Rh", "4h", 0, 0.1919, 0.5], ["Ga", "2d", 0.5, 0, 0.5], ["Ga", "8l", 0, 0.2827, 0.1287], ["Ga", "8l", 0, 0.3615, 0.3395]], "relaxed_in": "r²SCAN", "starting_structure": "a calculated one from the Alexandria database"}, "ground_state": {"method": "r²SCAN", "program": "dft", "energy_above_hull_meV_per_atom": 43, "magnetic_order": "none"}, "notes_on_the_results": {"notes": ["The plasma frequency is 3.90 eV along a, 3.64 along b and 2.70 along c, with a root mean square of 3.45. On their own k-mesh, these sums have 0.45 states per eV and atom at the Fermi level.", "The resistivity times λ is 15.8 × 10⁻¹⁶ Ω m² along a, 17.5 along b and 30.2 along c, with a harmonic mean of 19.5."]}, "run_times": {"this_property": ["r²SCAN single point with band energies, 5 runs (14 atoms, 192 k-points): from 12 s (bands at 54 k-points) to 30 s (bands at 320 k-points) on 16 vCPUs (AMD EPYC), summing to 1.9 min.", "BoltzTraP2, band interpolation and Boltzmann transport, 3 runs (14 atoms, 6 bands): from 3 s (54 irreducible k-points) to 5 s (356 irreducible k-points) on 4 vCPUs (AMD EPYC), summing to 11 s.", "Together these used 31 vCPU-minutes."]}}